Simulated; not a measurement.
{"formula": "BaMg3Zn2", "space_group": "P6/mmm", "property": "relaxed structure and formation energy", "method": {"name": "r²SCAN", "program": "dft", "known_error": "On alloys and other crystals with few anions or none in our tests, it missed measured formation enthalpies by 0.05 eV per atom and volumes by 1.5% on average. Its competing phases and elements may have used any of our builds. Put on one zero, their energies agreed within 0.13 meV per atom in nine of ten, but about one magnetic run in fifty ended in another state."}, "notes": ["A learned potential took the relaxation's first steps, and DFT finished it. No distortion of lower symmetry was looked for, except any that an order of spins or orbitals brings, so the crystal may be unstable against one.", "The hull is built from a list of measured and predicted phases of these elements, in the same method. Most of those were relaxed by a learned potential and then loosely by DFT, which in a few left the potential's cell as it was.", "The states at the Fermi level are averaged over about 0.1 eV.", "A label such as Ba1 counts that element's sites, in the structure's order.", "The formation energy is relative to bcc Ba, hcp Mg and hcp Zn.", "Our list of phases has no other structure of this formula, so none was compared."], "values": {"formation_energy_eV_per_atom": -0.142, "energy_above_hull_meV_per_atom": 13, "cohesive_energy_eV_per_atom": 1.83, "band_gap_eV": 0.0, "states_at_fermi_level_per_eV_per_atom": 0.48, "unenhanced_sommerfeld_coefficient_mJ_per_K2_per_mol_of_atoms": 1.14, "density_g_per_cm3": 3.77, "volume_Å3_per_atom": 25.01, "magnetic_order": "none", "dimensions_of_bonding": 3, "is_polar": false, "nearest_neighbours_Å": {"Mg–Zn": 2.86, "Ba–Zn": 3.44}, "neighbours": {"Ba1": "6 Zn at 3.44 Å and 12 Mg at 3.93 Å", "Ba2": "6 Zn at 3.53 Å and 12 Mg (6 at 3.70 and 6 at 3.84 Å)", "Mg1": "4 Zn at 2.86 Å, 4 Mg at 3.15 Å and 4 Ba at 3.84 Å", "Mg2": "4 Zn at 2.91 Å, 4 Mg (2 at 3.15 and 2 at 3.16 Å) and 4 Ba (2 at 3.70 and 2 at 3.93 Å)", "Zn": "6 Mg (2 at 2.86 and 4 at 2.91 Å), 2 Zn at 3.44 Å and 3 Ba (1 at 3.44 and 2 at 3.53 Å)"}, "lowest_mixture_of_other_formulas": [{"formula": "BaMg9Zn2", "space_group": "I4_1/amd", "share_of_atoms": 0.462, "formation_energy_eV_per_atom": -0.113, "structure_is_from": "Alexandria"}, {"formula": "BaZn5", "space_group": "Cmcm", "share_of_atoms": 0.308, "formation_energy_eV_per_atom": -0.26, "structure_is_from": "the Materials Project"}, {"formula": "BaMg2", "space_group": "P6_3/mmc", "share_of_atoms": 0.231, "formation_energy_eV_per_atom": -0.097, "structure_is_from": "the Materials Project"}], "energy_above_that_mixture_meV_per_atom": 13}, "structure": {"cell": {"a": 10.539, "c": 4.68}, "sites": [["Ba", "1a", 0, 0, 0], ["Ba", "2d", "1/3", "2/3", 0.5], ["Mg", "3f", 0.5, 0, 0], ["Mg", "6k", 0.2997, 0, 0.5], ["Zn", "6l", 0.1885, 0.377, 0]], "relaxed_in": "r²SCAN", "before_relaxation": {"source": "a calculated one from the Alexandria database", "space_group": "P6/mmm", "cell": {"a": 10.571, "c": 4.73}, "sites": [["Ba", "1a", 0, 0, 0], ["Ba", "2d", "1/3", "2/3", 0.5], ["Mg", "3f", 0.5, 0, 0], ["Mg", "6k", 0.2977, 0, 0.5], ["Zn", "6l", 0.1887, 0.3774, 0]]}}, "notes_on_the_results": {"notes": ["The relaxed crystal is itself among the listed phases, one from Alexandria.", "No lower state came from starting with parallel spins."]}, "run_times": {"relaxation_and_ground_state": ["The learned potential PET-MAD, first guess at the structure, which DFT may not use (18 atoms): 13 s on 4 vCPUs (Intel Xeon).", "r²SCAN single point, 2 runs (18 atoms): 16 s (128 k-points, light settings) and 38 s (45 k-points, spin-polarised) on 4 vCPUs (AMD EPYC).", "r²SCAN single point, 3 runs (18 atoms): from 10 s (275 k-points) to 14 s (128 k-points, spin-polarised, light settings) on 16 vCPUs (AMD EPYC), summing to 35 s.", "r²SCAN relaxation (18 atoms, 128 k-points, 5 steps): 19 s on 16 vCPUs (AMD EPYC).", "r²SCAN single point with band energies (18 atoms, 144 k-points, bands at 84 k-points): 14 s on 16 vCPUs (AMD EPYC).", "Together these used 23 vCPU-minutes."]}}